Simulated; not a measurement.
{"formula": "KLiIn2I8", "space_group": "P-3", "property": "electric field gradients and quadrupole couplings", "method": {"name": "r²SCAN+rVV10", "program": "dft", "known_error": "In our tests on 74 crystals, 83 quadrupole couplings of various elements lay typically 10% from the measured ones, and within 25% four times in five, though small ones can be far off."}, "notes": ["The gradients are for atoms at rest. Vzz is the tensor's principal value of largest size. A coupling is the size of eQVzz/h, for the isotope's tabulated quadrupole moment Q (Stone, IAEA, INDC(NDS)-0833, 2021). A site's number counts its element's sites in the structure's order.", "Spin–orbit coupling is left out, which can move the gradients at and beside In and I. In our tests it moved some heavy elements' by next to nothing, and Bi's in Bi₂Se₃ by over half.", "The remaining notes are on the crystal's structure and ground state.", "The gap of a halide in r²SCAN+rVV10 is typically 25 to 35% too narrow, by our tests.", "With spin–orbit coupling a gap in r²SCAN+rVV10 is usually too narrow, so it needn't be nearer the real one than the gap without."], "structure": {"cell": {"a": 7.369, "c": 10.396}, "sites": [["K", "1a", 0, 0, 0], ["Li", "1b", 0, 0, 0.5], ["In", "2d", "1/3", "2/3", 0.2564], ["I", "2d", "1/3", "2/3", 0.9942], ["I", "6g", 0.0227, 0.332, 0.6697]], "relaxed_in": "r²SCAN+rVV10", "starting_structure": "a calculated one from the Alexandria database"}, "values": {"sites": {"K": {"Vzz_1e21_V_per_m2": -0.031, "asymmetry": 0.0, "isotope": "39K", "quadrupole_coupling_size_MHz": 0.045, "highest_NQR_line_MHz": 0.022}, "Li": {"Vzz_1e21_V_per_m2": 0.0}, "In": {"Vzz_1e21_V_per_m2": -0.36, "asymmetry": 0.0, "isotope": "115In", "quadrupole_coupling_size_MHz": 6.75, "highest_NQR_line_MHz": 1.12}, "I1": {"Vzz_1e21_V_per_m2": 53.5, "asymmetry": 0.0, "Vzz_axis": "along c (towards a neighbouring In)", "isotope": "127I", "quadrupole_coupling_size_MHz": 889, "highest_NQR_line_MHz": 267}, "I2": {"Vzz_1e21_V_per_m2": 53.9, "asymmetry": 0.08, "Vzz_axis": "towards a neighbouring In", "isotope": "127I", "quadrupole_coupling_size_MHz": 896, "highest_NQR_line_MHz": 269}}}, "ground_state": {"method": "r²SCAN+rVV10", "program": "dft", "energy_above_hull_meV_per_atom": 23, "magnetic_order": "none"}, "notes_on_the_results": {"notes": ["By Löwdin's projections, I1's p orbital along the axis of Vzz holds 1.51 electrons, and the two across it 1.91 each on average; I2's p orbital along the axis of Vzz holds 1.52 electrons, and the two across it 1.91 each on average. These counts move charge from anions to cations, so they compare only between sites with like neighbours, and to about 0.03 electron. In our tests such counts followed large changes of a gradient, but not always those of about 10%.", "At Li, Vzz is under 0.005 in size, and is counted as zero."]}, "run_times": {"this_property": ["r²SCAN+rVV10 single point with electric field gradients (12 atoms, 81 k-points): 33 s on 4 vCPUs (Intel Xeon).", "r²SCAN+rVV10 single point (12 atoms, 81 k-points): 30 s on 4 vCPUs (Intel Xeon).", "Together these used 4.2 vCPU-minutes."]}}